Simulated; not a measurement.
{"formula": "MnTiWO6", "space_group": "P-31c", "property": "magnetic ordering temperature, exchange couplings and magnons", "method": {"name": "r²SCAN+U (U = 1.7 eV on Mn, 1.4 eV on Ti and 3 eV on W) fit to collinear orders' energies, with a classical Monte Carlo", "program": "The DFT code and UppASD 6.0.2", "known_error": "On oxides and fluorides with a U it was mostly too low, and came within a quarter of the measured ordering temperature for 7 of 9 in our first test but only 1 of 11 in a second, where it gave 0.1 to 2 times the measured one, and it was far too high for a ferromagnetic iodide."}, "notes": ["These values belong to the calculated collinear order, which may well not be the real one, and another order would have others.", "The couplings are from the energies of collinear orders, with the relaxed crystal held. 11 runs were made, in cells of up to 36 atoms. The k-meshes have 24 to 48 points.", "The model leaves out anisotropy, which can hold a collinear order against a small gain.", "The Curie–Weiss temperature is much rougher than an ordering temperature, and can have the wrong sign where couplings compete.", "A coupling's neighbours are the number of such pairs that an atom of its first site has, on average.", "With the same couplings, quantum spins S would have mean-field and Curie–Weiss temperatures (S + 1)/S times as large as these classical ones.", "With a U the couplings and magnons may still be too strong. Classical spins order too low, which can hide that in the temperature.", "The values leave out spin–orbit coupling.", "The remaining notes are on the crystal's structure and ground state.", "In our tests on oxides of divalent Mn or Ni, the gap in r²SCAN with a U was mostly too narrow, by up to 1.8 eV.", "r²SCAN+U can choose the wrong magnetic order, or give one to a crystal that really has none."], "caution": "Some of these results are doubtful; see the notes after them.", "structure": {"cell": {"a": 5.079, "c": 9.189}, "sites": [["Mn", "2b", 0, 0, 0], ["Ti", "2c", "1/3", "2/3", 0.25], ["W", "2d", "2/3", "1/3", 0.25], ["O", "12i", 0.006, 0.3613, 0.6363]], "relaxed_in": "r²SCAN+U (U = 1.7 eV on Mn, 1.4 eV on Ti and 3 eV on W)", "starting_structure": "a calculated one from the Alexandria database"}, "values": {"neel_temperature_K": null, "mean_field_temperature_K": null, "curie_weiss_temperature_K": -21, "model_keeps_the_order": false, "magnon_bandwidth_meV": null, "mean_spins_with_what_they_induce_μB": {"Mn": 5.0}, "chief_couplings": [{"pair": "Mn–Mn", "distance_Å": 4.59, "neighbours": 2, "spins": "opposed", "J_meV": 0.05}, {"pair": "Mn–Mn", "distance_Å": 5.08, "neighbours": 6, "spins": "parallel", "J_meV": -0.03}, {"pair": "Mn–Mn", "distance_Å": 6.85, "neighbours": 6, "spins": "opposed", "J_meV": -0.88}, {"pair": "Mn–Mn", "distance_Å": 9.19, "neighbours": 2, "spins": "parallel", "J_meV": -0.02}]}, "ground_state": {"method": "r²SCAN+U", "program": "dft", "energy_above_hull_meV_per_atom": 61, "magnetic_order": "antiferromagnetic"}, "notes_on_the_results": {"notes": ["They are fitted to E = −Σ J e·e over pairs of unit vectors, so a positive J favours parallel spins. There are 4 couplings, out to 9.2 Å, which take in those of longer bonds. The fit has no separate term for 2 bonds within that reach. The fit misses the energies by 0.01 meV per spin, where those energies span 5.2 meV per spin.", "All of one atom's couplings add up to: Mn +4.97 meV. In such a sum each counts as positive where it favours this order. In the model, parallel spins lie 5.2 meV per spin above this order, with the structure held.", "Cooled in UppASD, the model ends in a spiral or canted state, 0.26 meV per spin below this order. That gain is 9.3% of the cooled state's energy. In that state the Mn–Mn pairs at 4.59 Å that are opposed in this order have a mean cosine of +0.50, and the Mn–Mn pairs at 5.08 Å that are parallel in this order have a mean cosine of −0.50.", "In a classical Monte Carlo (UppASD) the cooled state orders at 16 K, against 21 K in mean field. Since that state isn't the collinear order that was calculated, neither of its temperatures is given as a value."]}, "run_times": {"this_property": ["r²SCAN+U single point, 2 runs (18 atoms, 48 k-points, spin-polarised): 14 to 17 s each on 4 vCPUs (AMD EPYC).", "r²SCAN+U single point, 9 runs (36 atoms, spin-polarised): from 12 s to 28 s (both of those: 24 k-points) on 16 vCPUs (AMD EPYC), summing to 2.4 min.", "UppASD, classical Heisenberg Monte Carlo temperature scan with the model's ground state (2 spins and 16 couplings per cell, supercells of some thousands of spins): 26 s on 16 vCPUs (AMD EPYC).", "Together these used 47 vCPU-minutes."]}}